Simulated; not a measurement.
{"formula": "La3Mg3TlIn2", "space_group": "P-62m", "property": "electric field gradients and quadrupole couplings", "method": {"name": "r²SCAN", "program": "dft", "known_error": "In our tests on 74 crystals, 83 quadrupole couplings of various elements lay typically 10% from the measured ones, and within 25% four times in five, though small ones can be far off."}, "notes": ["The gradients are for atoms at rest. Vzz is the tensor's principal value of largest size. A coupling is the size of eQVzz/h, for the isotope's tabulated quadrupole moment Q (Stone, IAEA, INDC(NDS)-0833, 2021).", "Spin–orbit coupling is left out, which can move the gradients at and beside Tl and In. In our tests it moved some heavy elements' by next to nothing, and Bi's in Bi₂Se₃ by over half.", "We haven't compared a gradient at Tl with measurement, so the known error doesn't cover it."], "caution": "Some of these results are doubtful; see the notes after them.", "values": {"sites": {"La": {"Vzz_1e21_V_per_m2": 10.4, "asymmetry": 0.79, "isotope": "139La", "quadrupole_coupling_size_MHz": 52.0, "highest_NQR_line_MHz": 10.4}, "Mg": {"Vzz_1e21_V_per_m2": -0.46, "asymmetry": 0.36, "isotope": "25Mg", "quadrupole_coupling_size_MHz": 2.22, "highest_NQR_line_MHz": 0.651}, "Tl": {"Vzz_1e21_V_per_m2": -0.73, "asymmetry": 0.0}, "In": {"Vzz_1e21_V_per_m2": -8.95, "asymmetry": 0.0, "Vzz_axis": "along c", "isotope": "115In", "quadrupole_coupling_size_MHz": 167, "highest_NQR_line_MHz": 27.8}}}, "structure": {"cell": {"a": 7.849, "c": 4.842}, "sites": [["La", "3f", 0.4253, 0, 0], ["Mg", "3g", 0.7581, 0, 0.5], ["Tl", "1a", 0, 0, 0], ["In", "2d", "1/3", "2/3", 0.5]], "relaxed_in": "r²SCAN", "starting_structure": "a calculated one from the Open Quantum Materials Database"}, "ground_state": {"method": "r²SCAN", "program": "dft", "energy_above_hull_meV_per_atom": 1, "magnetic_order": "none"}, "notes_on_the_results": {"notes": ["By Löwdin's projections, In's p orbital along the axis of Vzz holds 0.96 electrons, and the two across it 1.00 each on average. These counts move charge from anions to cations, so they compare only between sites with like neighbours, and to about 0.03 electron. In our tests an imbalance of under 0.2 electron followed the gradient poorly.", "At La, Mg and Tl, a coarser mesh of k-points may change the gradient by up to a quarter, or by 0.04 × 10²¹ V/m² where it is small."]}, "run_times": {"this_property": ["r²SCAN single point with electric field gradients (9 atoms, 2,057 k-points): 28 s on 16 vCPUs (Intel Xeon).", "r²SCAN single point with electric field gradients (9 atoms, 832 k-points): 59 s on 4 vCPUs (Intel Xeon).", "r²SCAN single point (9 atoms, 490 k-points): 58 s on 4 vCPUs (Intel Xeon).", "Together these used 15 vCPU-minutes."]}}